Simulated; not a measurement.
{"property": "XPS core-level shifts at a defect", "host": "silicon", "formula": "Si", "space_group": "Fd-3m", "defect": "Pt on a site of Si next to Sn on a site of Si", "symbol": "Pt_Si–Sn_Si(0)", "charge": 0, "series": ["Core-level shifts of Sn in silicon", "Core-level shifts of the host's atoms around a guest on a site of Si next to Sn on a site of Si in silicon"], "method": "Every value is calculated by DFT, and not measured, in the plane-wave PAW program VASP 6.6.1. The cell has 216 sites, on a lattice from r²SCAN in our DFT code, with one mean-value k-point, a cutoff of 320 eV and the PAW files Pt, Si_GW and Sn_d. The start is the lowest state of this charge in an earlier search of many sites, shapes and spins, in r²SCAN and HSE06. Its relaxation is in the meta-GGA r²SCAN, as a closed shell. That state's bonds, charges and core levels are used to choose at most three atoms, within 5.5 Å of the defect. On that structure, r²SCAN, the screened hybrid HSE06 and the GGA PBEsol give each one's binding energy as the difference of two total energies (ΔSCF), without and with a whole core hole. Its electron leaves the cell, the valence electrons relax, and the atoms and the other core electrons are held. The hole has no spin, and there is no spin–orbit coupling. Such an energy holds a constant of the PAW file, so only its shift is given, from a reference in the same supercell. Our own code aligns each cell with the perfect one by its far atoms' core levels, and takes out the potential of a charged defect's images, as Kumagai and Oba's point charges (Phys. Rev. B 89, 195205) in the crystal's calculated static permittivity. The warm-ups start from neutral atoms' density, which in a charged cell draws a harmless warning from VASP's mixer (BRMIX).", "definitions": "A positive shift is to a higher binding energy. It's that between two peaks of one sample, with one Fermi level, in the limit of few defects. A defect that moves the Fermi level also moves all the peaks together, which isn't counted. A charged defect's own potential is counted, with no screening by free carriers or by a nearby defect of the other sign. The initial-state part is from the Kohn–Sham core level in the ground state, and the screening part is the rest, which is negative where the electrons screen the hole better than at the reference. The final state is the one that an SCF with a closed shell reached, and there are no satellites, widths or intensities. Few atoms lie beside a dilute defect, so a shift doesn't show that its peak could be seen. A small v is a vacancy.", "lab_check": "This method missed its lab check, whose mark was a mean miss of 25%. On 36 shifts of a host's atom with one or two known bonds changed, r²SCAN's mean miss was 0.63 eV, or 56% of the measured shifts' mean size (59% in HSE06 and 52% in PBEsol). Of the 34 that were measured at 0.3 eV or more, it gave 33 the right sign and 1 almost no shift, but it gave the smaller shift of Si–H in silicon the wrong sign. All are lines of O, C, Si, Ge or As, so no metal's line was checked, and none was measured at a lone defect in a bulk crystal. They are of the same bond at a surface, at an interface or in a film, where its strain, screening and charge differ. Our shift was too large in 13 of the 14 where our defect was charged (mostly O–H), and too small in 15 of the 22 where it was neutral. On 6 shifts between two forms of a guest, mostly in heavily doped or implanted samples, r²SCAN's mean miss was 2.55 eV (89%), with every sign right. Most of that miss is from two shifts in SiO₂ between forms of opposite charge, which it made about 2.5 times too large.", "known_error": "In our tests in r²SCAN, a cell about twice as large moved 35 shifts at 16 charged defects by a mean 0.02 eV (1.5% of their mean size) and at most 0.08, and 12 shifts at 6 neutral ones by a mean 0.04 eV (6%) and at most 0.15, at a deep defect in silicon. A cutoff of 600 eV with harder PAW files for the light elements moved 20 shifts by a mean 0.01 eV (0.7%). Like atoms' core levels in the perfect cells differ by up to 0.04 eV, and mostly by under 0.01, so a shift of under 0.1 eV means little. Searching 61 defects again, with three times the random moves, found a lower state at 7 of their 183 stable charges (4%).", "notes": ["In the search for starts, another spin was too close to this closed shell to tell which is lower.", "Of the reference Pt_Si(0): In the search for starts, another spin was too close to this closed shell to tell which is lower.", "With one k-point, atoms that should be alike beside a deep defect in silicon can differ in their places and shifts, and the most shifted of them is the one given. ", "In our tests on a few gas molecules, the frozen core of this PAW file for Si made Si 2p shifts about 10% larger than all-electron ΔSCF's in PySCF with bonds to F or Cl, and about 20% with bonds to O."], "run_times": ["r²SCAN relaxation in VASP, with core levels and a triplet's single point, 3 runs (216 atoms): 749 to 1,243 s each on 16 vCPUs (AMD EPYC, Intel Xeon).", "r²SCAN relaxation of the perfect cell in VASP, with core levels and Bader charges (216 atoms): 466 s on 16 vCPUs (AMD EPYC).", "r²SCAN single point in VASP, and its Bader charges in critic2 (216 atoms): 447 s on 16 vCPUs (Intel Xeon).", "r²SCAN single points without a core hole and with each, in VASP, from a semilocal warm-up, 4 runs (216 atoms): 386 to 1,251 s each on 16 vCPUs (AMD EPYC, Intel Xeon).", "HSE06 single point without a core hole, in VASP, from a semilocal warm-up, 3 runs (216 atoms): 1,251 to 1,775 s each on 16 vCPUs (AMD EPYC).", "HSE06 single point with a core hole, in VASP, from a semilocal warm-up, 4 runs (216 atoms): 870 to 1,497 s each on 16 vCPUs (AMD EPYC).", "PBEsol single points without a core hole and with each, in VASP, from a semilocal warm-up, 3 runs (216 atoms): 297 to 506 s each on 16 vCPUs (AMD EPYC).", "PBEsol single point without a core hole, in VASP, from a semilocal warm-up (216 atoms): 156 s on 16 vCPUs (AMD EPYC)."]}